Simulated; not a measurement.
{"formula": "Cu2(HF)2(HF2)F2", "space_group": "C2/c", "property": "relaxed structure and formation energy", "method": {"name": "r²SCAN+U (U = 3 eV on Cu)", "program": "dft", "known_error": "On oxides, oxysalts and halides of mono- and divalent Cu in our tests, each left out of the fit of its elements' energies, it missed measured formation enthalpies by 0.02 eV per atom on average. Its competing phases and elements may have used any of our builds. Put on one zero, their energies agreed within 0.13 meV per atom in nine of ten, but about one magnetic run in fifty ended in another state."}, "notes": ["The hull is built from a list of measured and predicted phases of these elements, in the same method. Most of those were relaxed by a learned potential and then loosely by DFT, which in a few left the potential's cell as it was.", "The energies of the metals with a U, and of O₂, F₂ and Cl₂, each have a shift that is fitted to measured formation enthalpies.", "The formation energy leaves out zero-point energy, which matters with so much hydrogen.", "A label such as H1 counts that element's sites, in the structure's order.", "The formation energy is relative to Cu's fitted energy, H₂ molecules and F₂'s fitted energy.", "Our list of phases has no other structure of this formula, so none was compared.", "In our tests on five chlorides and bromides, the gap in r²SCAN with a U was up to 1.5 eV too narrow. We have tested no fluoride, whose gap may be several eV too narrow.", "r²SCAN+U can choose the wrong magnetic order, or give one to a crystal that really has none."], "caution": "Some of these results are doubtful; see the notes after them.", "structure": {"cell": {"a": 9.904, "b": 5.72, "c": 10.063, "beta": 116.7}, "sites": [["Cu", "8f", 0.0772, 0.2465, 0.0031], ["H", "4e", 0, 0.478, 0.25], ["H", "8f", 0.1679, 0.0796, 0.7599], ["F", "8f", 0.0035, 0.4796, 0.3643], ["F", "8f", 0.1102, 0.0479, 0.6233], ["F", "8f", 0.2113, 0.1116, 0.8747]], "relaxed_in": "r²SCAN+U (U = 3 eV on Cu)", "before_relaxation": {"source": "a calculated one from the Alexandria database", "space_group": "C2/c", "cell": {"a": 10.298, "b": 5.689, "c": 10.199, "beta": 116.63}, "sites": [["Cu", "8f", 0.0807, 0.2459, 0.0036], ["H", "4e", 0, 0.4741, 0.25], ["H", "8f", 0.1685, 0.0815, 0.7567], ["F", "8f", 0.0152, 0.4738, 0.3685], ["F", "8f", 0.1064, 0.0525, 0.6222], ["F", "8f", 0.2167, 0.1099, 0.8732]]}}, "values": {"formation_energy_eV_per_atom": -1.607, "energy_above_hull_meV_per_atom": 66, "band_gap_eV": 0.16, "gap_is_direct": false, "least_direct_gap_eV": 0.19, "density_g_per_cm3": 3.18, "volume_Å3_per_atom": 11.58, "magnetic_order": "ferromagnetic", "kind_of_order_is_decided_in_this_method": false, "net_moment_μB_per_formula_unit": 1.0, "dimensions_of_bonding": 3, "is_polar": false, "nearest_neighbours_Å": {"H–F": 1.05, "Cu–F": 2.01}, "neighbours": {"Cu": "6 F at 2.01 to 2.36 Å [CuF₆ octahedron, uneven bonds, angles 77 to 103°]", "H1": "2 F at 1.13 Å (179° apart)", "H2": "2 F at 1.05 and 1.24 Å (177° apart)", "F1": "1 H at 1.13 Å and 2 Cu at 2.01 and 2.27 Å (Cu–F–Cu 99°)", "F2": "1 H at 1.24 Å and 2 Cu at 2.01 and 2.06 Å (Cu–F–Cu 103°)", "F3": "1 H at 1.05 Å and 2 Cu at 2.06 and 2.36 Å (Cu–F–Cu 102°)"}, "shortest_distances_of_other_pairs_Å": {"Cu–Cu": 3.19}, "lowest_mixture_of_other_formulas": [{"formula": "HF", "space_group": "Cmc2_1", "share_of_atoms": 0.545, "formation_energy_eV_per_atom": -1.657, "structure_is_from": "our own calculations"}, {"formula": "CuF2", "space_group": "P2_1/c", "share_of_atoms": 0.409, "formation_energy_eV_per_atom": -1.878, "structure_is_from": "the Materials Project"}, {"formula": "Cu", "share_of_atoms": 0.045}], "energy_above_that_mixture_meV_per_atom": 66}, "notes_on_the_results": {"notes": ["DFT reaches this structure both by itself and after a learned potential has taken the relaxation's first steps. No distortion of lower symmetry was looked for, except any that an order of spins or orbitals brings, so the crystal may be unstable against one.", "Through its 6 F, Cu shares edges with 3 Cu.", "The relaxed crystal is itself among the listed phases, one from Alexandria.", "The lowest calculated mixture of competing phases rests on the fitted energy of Cu, with which that metal's compounds are usually off by 0.1 eV for each of its atoms, and seldom by over 0.3. Alloys and other metal-rich compounds of Cu are left out in r²SCAN+U, and one of them might lower the mixture.", "The magnetic order is undecided, since the lowest states are too close to rank with confidence.", "Occupations of the d shells' natural orbitals, out of 1 for each spin, with U = 3 eV on Cu: Cu, majority 1.00 × 4, 0.99 and minority 1.00 × 3, 0.99, 0.58.", "The electrons with a U may settle in several states, and this is the lowest that a search found in this cell.", "The band gap is indirect, from the zone-boundary point k = (1, 0, 0) to a point near k = (0, 0.4, 0). Both edges of the gap belong to the minority spin. The least direct gap within one spin lies at the zone-boundary point k = (1, 0, 0). Here k is in the reciprocal axes of the conventional cell."]}, "run_times": {"relaxation_and_ground_state": ["The learned potential PET-MAD, first guess at the structure, which DFT may not use (22 atoms): 15 s on 4 vCPUs (Intel Xeon).", "r²SCAN+U single point, 25 runs (spin-polarised): from 7 s (22 atoms, 48 k-points) to 52 s (44 atoms, 96 k-points) on 16 vCPUs, summing to 9.4 min.", "r²SCAN+U single point, 3 runs (22 atoms, light settings): from 14 s (75 k-points) to 27 s (24 k-points, spin-polarised) on 4 vCPUs (Intel Xeon), summing to 55 s.", "r²SCAN+U search for the lowest filling of the orbitals, 3 runs (22 atoms, 15 k-points, spin-polarised, light settings): 20 s to 2.4 min each on 4 vCPUs (Intel Xeon), summing to 3.3 min.", "r²SCAN+U relaxation, 2 runs (22 atoms, spin-polarised): 19 s (48 k-points, 7 steps) and 29 s (75 k-points, 8 steps) on 16 vCPUs (Intel Xeon).", "r²SCAN+U single point with band energies, 2 runs (22 atoms, 192 k-points, spin-polarised): 40 s (bands at 37 k-points) and 46 s (bands at 162 k-points) on 16 vCPUs (Intel Xeon).", "Together these used 3.4 vCPU-hours."]}}